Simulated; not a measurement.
{"formula": "SrMg7Zn5", "space_group": "Imm2", "property": "relaxed structure and formation energy", "method": {"name": "r²SCAN", "program": "dft", "known_error": "On alloys and other crystals with few anions or none in our tests, it missed measured formation enthalpies by 0.05 eV per atom and volumes by 1.5% on average. Its competing phases and elements may have used any of our builds. Put on one zero, their energies agreed within 0.13 meV per atom in nine of ten, but about one magnetic run in fifty ended in another state."}, "notes": ["A learned potential took the relaxation's first steps, and DFT finished it. No distortion of lower symmetry was looked for, except any that an order of spins or orbitals brings, so the crystal may be unstable against one.", "The hull is built from a list of measured and predicted phases of these elements, in the same method. Most of those were relaxed by a learned potential and then loosely by DFT, which in a few left the potential's cell as it was.", "The states at the Fermi level are averaged over about 0.1 eV.", "A label such as Mg1 counts that element's sites, in the structure's order.", "The formation energy is relative to fcc Sr (ferromagnetic in r²SCAN, unlike the real metal; the moments lower that metal by about 8 meV per Sr atom), hcp Mg and hcp Zn.", "Our list of phases has no other structure of this formula, so none was compared."], "structure": {"cell": {"a": 5.462, "b": 9.682, "c": 9.788}, "sites": [["Sr", "2a", 0, 0, 0], ["Mg", "2a", 0, 0, 0.3419], ["Mg", "2a", 0, 0, 0.644], ["Mg", "2b", 0, 0.5, 0.2702], ["Mg", "4d", 0, 0.2899, 0.4979], ["Mg", "4d", 0, 0.3502, 0.99], ["Zn", "2b", 0, 0.5, 0.7142], ["Zn", "8e", 0.2489, 0.2559, 0.7455]], "relaxed_in": "r²SCAN", "before_relaxation": {"source": "a calculated one from the Alexandria database", "space_group": "Imm2", "cell": {"a": 5.578, "b": 9.749, "c": 9.805}, "sites": [["Sr", "2a", 0, 0, 0], ["Mg", "2a", 0, 0, 0.3432], ["Mg", "2a", 0, 0, 0.6449], ["Mg", "2b", 0, 0.5, 0.27], ["Mg", "4d", 0, 0.2892, 0.4978], ["Mg", "4d", 0, 0.3504, 0.9903], ["Zn", "2b", 0, 0.5, 0.7157], ["Zn", "8e", 0.2493, 0.2556, 0.7454]]}}, "values": {"formation_energy_eV_per_atom": -0.127, "energy_above_hull_meV_per_atom": 10, "cohesive_energy_eV_per_atom": 1.75, "band_gap_eV": 0.0, "states_at_fermi_level_per_eV_per_atom": 0.3, "unenhanced_sommerfeld_coefficient_mJ_per_K2_per_mol_of_atoms": 0.72, "density_g_per_cm3": 3.75, "volume_Å3_per_atom": 19.91, "magnetic_order": "none", "dimensions_of_bonding": 3, "is_polar": true, "nearest_neighbours_Å": {"Zn–Zn": 2.72, "Mg–Zn": 2.8, "Mg–Mg": 2.9, "Sr–Mg": 3.35}, "neighbours": {"Sr": "10 Mg at 3.35 to 3.54 Å and 10 Zn (2 at 3.44, 4 at 3.64 and 4 at 3.77 Å)", "Mg1": "6 Zn (4 at 2.89 and 2 at 3.00 Å), 7 Mg (1 at 2.96, 2 at 3.19 and 4 at 3.42 Å) and 1 Sr at 3.35 Å", "Mg2": "9 Mg at 2.96 to 3.44 Å, 4 Zn at 3.00 Å and 1 Sr at 3.48 Å", "Mg3": "4 Zn at 2.84 Å, 6 Mg (2 at 3.00, 2 at 3.02 and 2 at 3.10 Å) and 2 Sr at 3.54 Å [distorted icosahedron]", "Mg4": "5 Zn (2 at 2.80, 2 at 2.86 and 1 at 2.94 Å), 5 Mg at 3.02 to 3.19 Å and 2 Sr at 3.41 Å [distorted icosahedron]", "Mg5": "5 Zn (2 at 2.90, 2 at 3.03 and 1 at 3.06 Å), 8 Mg at 2.90 to 3.44 Å and 1 Sr at 3.39 Å", "Zn1": "4 Zn at 2.74 Å, 6 Mg (2 at 2.94, 2 at 3.00 and 2 at 3.06 Å) and 2 Sr at 3.44 Å [distorted icosahedron]", "Zn2": "3 Zn (1 at 2.72 and 2 at 2.74 Å), 7 Mg at 2.80 to 3.03 Å and 2 Sr at 3.64 and 3.77 Å [icosahedron]"}, "lowest_mixture_of_other_formulas": [{"formula": "SrMg9Zn2", "space_group": "I4_1/amd", "share_of_atoms": 0.583, "formation_energy_eV_per_atom": -0.096, "structure_is_from": "Alexandria"}, {"formula": "MgZn2", "space_group": "P6_3/mmc", "share_of_atoms": 0.219, "formation_energy_eV_per_atom": -0.165, "structure_is_from": "the Materials Project"}, {"formula": "SrMgZn5", "space_group": "Pnma", "share_of_atoms": 0.198, "formation_energy_eV_per_atom": -0.232, "structure_is_by_analogy": true}], "energy_above_that_mixture_meV_per_atom": 10}, "notes_on_the_results": {"notes": ["The relaxed crystal is itself among the listed phases, one from Alexandria.", "No lower state came from starting with parallel spins."]}, "run_times": {"relaxation_and_ground_state": ["The learned potential PET-MAD, first guess at the structure, which DFT may not use (13 atoms): 10 s on 4 vCPUs (AMD EPYC).", "r²SCAN single point, 2 runs (13 atoms): 16 s (144 k-points, light settings) and 19 s (45 k-points, spin-polarised) on 4 vCPUs (AMD EPYC).", "r²SCAN single point, 3 runs (13 atoms): from 12 s (144 k-points, spin-polarised, light settings) to 17 s (375 k-points) on 16 vCPUs (AMD EPYC), summing to 41 s.", "r²SCAN relaxation, 2 runs (13 atoms, 4 steps): 13 s (160 k-points) and 20 s (375 k-points) on 16 vCPUs (AMD EPYC).", "r²SCAN single point with band energies (13 atoms, 160 k-points, bands at 136 k-points): 15 s on 16 vCPUs (AMD EPYC).", "Together these used 27 vCPU-minutes."]}}